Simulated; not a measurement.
{"formula": "Mn3TiS6", "space_group": "R3", "property": "relaxed structure and formation energy", "method": {"name": "r²SCAN", "program": "dft", "known_error": "On magnetic metals in our tests, it missed measured formation enthalpies by 0.08 eV per atom and volumes by 2% on average. Its competing phases and elements may have used one too. Put on one zero, their energies agreed within 0.13 meV per atom in nine of ten, but about one magnetic run in fifty ended in another state."}, "notes": ["A learned potential took the relaxation's first steps, and DFT finished it. No distortion of lower symmetry was looked for, except any that an order of spins or orbitals brings, so the crystal may be unstable against one.", "The hull is built from a list of measured and predicted phases of these elements, in the same method. Most of those were relaxed by a learned potential and then loosely by DFT, which in a few left the potential's cell as it was.", "In our tests the cohesive energies of 22 transition metals missed by 0.4 eV per atom on average, and a compound carries its elements' errors in proportion.", "A label such as Mn1 counts that element's sites, in the structure's order.", "The formation energy is relative to antiferromagnetic δ-Mn (lower in r²SCAN than its usual form), ω-Ti (lower in r²SCAN than its usual form) and orthorhombic S₈.", "Our list of phases has no other structure of this formula, so none was compared.", "Without a U, r²SCAN can turn an insulating sulfide or selenide with moments into a metal, as r²SCAN did GaV₄S₈ in our tests, though most such metals had no gap in HSE06 either.", "r²SCAN can give a metal moments that are too large, or that the real one lacks, and can choose the wrong order."], "caution": "Some of these results are doubtful; see the notes after them.", "structure": {"cell": {"a": 6.145, "c": 16.817}, "sites": [["Mn", "3a", 0, 0, 0], ["Mn", "3a", 0, 0, 0.1911], ["Mn", "3a", 0, 0, 0.495], ["Ti", "3a", 0, 0, 0.6857], ["S", "9b", -0.007, 0.3097, 0.0898], ["S", "9b", 0.015, 0.697, 0.5919]], "relaxed_in": "r²SCAN", "before_relaxation": {"source": "a calculated one from the Alexandria database", "space_group": "R3", "cell": {"a": 5.991, "c": 16.459}, "sites": [["Mn", "3a", 0, 0, 0], ["Mn", "3a", 0, 0, 0.1777], ["Mn", "3a", 0, 0, 0.4996], ["Ti", "3a", 0, 0, 0.6755], ["S", "9b", 0.002, 0.3186, 0.0892], ["S", "9b", 0.0035, 0.677, 0.5875]]}}, "values": {"formation_energy_eV_per_atom": -1.071, "energy_above_hull_meV_per_atom": 61, "cohesive_energy_eV_per_atom": 4.28, "band_gap_eV": 0.0, "states_at_fermi_level_per_eV_per_atom": 0.25, "unenhanced_sommerfeld_coefficient_mJ_per_K2_per_mol_of_atoms": 0.59, "density_g_per_cm3": 3.67, "volume_Å3_per_atom": 18.33, "magnetic_order": "ferromagnetic", "kind_of_order_is_decided_in_this_method": false, "net_moment_μB_per_formula_unit": 13.0, "dimensions_of_bonding": 3, "is_polar": true, "nearest_neighbours_Å": {"Ti–S": 2.4, "Mn–S": 2.41}, "neighbours": {"Mn1": "6 S (3 at 2.41 and 3 at 2.45 Å) [MnS₆ octahedron, angles 86 to 95°]", "Mn2": "6 S (3 at 2.47 and 3 at 2.57 Å) [MnS₆ octahedron, angles 81 to 101°]", "Mn3": "6 S (3 at 2.46 and 3 at 2.51 Å) [MnS₆ octahedron, angles 82 to 98°]", "Ti": "6 S (3 at 2.40 and 3 at 2.48 Å) [TiS₆ octahedron, angles 84 to 98°]", "S1": "1 Ti at 2.40 Å and 3 Mn (1 at 2.45, 1 at 2.46 and 1 at 2.57 Å)", "S2": "3 Mn (1 at 2.41, 1 at 2.47 and 1 at 2.51 Å) and 1 Ti at 2.48 Å"}, "shortest_distances_of_other_pairs_Å": {"Mn–Ti": 3.21, "Mn–Mn": 3.21}, "lowest_mixture_of_other_formulas": [{"formula": "MnS", "space_group": "F-43m", "share_of_atoms": 0.4, "formation_energy_eV_per_atom": -1.12, "structure_is_from": "the Materials Project"}, {"formula": "MnS2", "space_group": "P-3m1", "share_of_atoms": 0.3, "formation_energy_eV_per_atom": -0.782, "structure_is_by_analogy": true}, {"formula": "TiS2", "space_group": "P-3m1", "share_of_atoms": 0.3, "formation_energy_eV_per_atom": -1.498, "structure_is_from": "the Materials Project"}], "energy_above_that_mixture_meV_per_atom": 61}, "notes_on_the_results": {"notes": ["The states at the Fermi level are averaged over about 0.1 eV. Its bands overlap so little that this average may be what gives it most of them, so they and the Sommerfeld coefficient are only rough.", "Through its 6 S, Mn1 shares a face with 1 Mn, edges with 3 Ti, and corners with 9 Mn (Mn–S–Mn 123 to 137°). Through its 6 S, Mn2 shares a face with 1 Mn, edges with 3 Mn, and corners with 3 Mn (Mn–S–Mn 123°) and 6 Ti. Through its 6 S, Mn3 shares a face with 1 Ti, edges with 3 Mn, and corners with 6 Mn (Mn–S–Mn 131 to 137°) and 3 Ti. Through its 6 S, Ti shares a face with 1 Mn, edges with 3 Mn, and corners with 9 Mn.", "The MnS in the mixture lies 45 meV per atom below its usual form, which is in space group Fm-3m (COD 9008675).", "The magnetic order is undecided, since the lowest states are too close to rank with confidence.", "The Mn and Ti ions lie on a symmetry axis and, by a rough count from the net moment, may have their d level partly filled, and no run started from a Jahn–Teller distortion that alternates from ion to ion. So r²SCAN could have missed a gap that needs such a distortion, or an order of the orbitals or charges.", "It has no gap, as the valence and conduction bands overlap, by at least 0.15 eV."]}, "run_times": {"relaxation_and_ground_state": ["The learned potential PET-OMat, first guess at the structure, which DFT may not use (10 atoms): 11 s on 4 vCPUs (AMD EPYC).", "r²SCAN single point (10 atoms, 4×4×4 k-mesh, spin-polarised): 14 s on 4 vCPUs (AMD EPYC).", "r²SCAN single point, 37 runs (spin-polarised): from 10 s (10 atoms, 320 k-points, light settings) to 56 s (20 atoms, 256 k-points) on 16 vCPUs, summing to 14 min.", "r²SCAN relaxation, 5 runs (spin-polarised): from 18 s (20 atoms, 50 k-points, 7 steps) to 70 s (20 atoms, 108 k-points, 6 steps) on 16 vCPUs (AMD EPYC), summing to 3.0 min.", "r²SCAN single point, 2 runs (10 atoms, 320 k-points, spin-polarised, light settings): 19 to 22 s each on 16 vCPUs (AMD EPYC).", "r²SCAN single point with band energies, 5 runs (10 atoms, 8×8×8 k-mesh, spin-polarised): from 15 s (bands at 18 k-points) to 49 s (bands at 246 k-points) on 16 vCPUs (AMD EPYC), summing to 2.1 min.", "Together these used 5.4 vCPU-hours."]}}